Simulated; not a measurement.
{"formula": "RuSbO4", "space_group": "P2_1/c", "property": "effective masses", "method": {"name": "r²SCAN without spin–orbit coupling or phonons, as the bare bands' conductivity masses, averaged over each edge's carriers at 300 K", "program": "The DFT code and BoltzTraP2 26.3.1"}, "notes": ["A carrier's mass is the harmonic mean over directions.", "The distance to the next band is the least at one k-point, among the states within 0.1 eV of the edge.", "Spin–orbit coupling on its heavy atoms can change the masses markedly.", "The moments are held in their order, which a real crystal may have lost at 300 K. Another order, even of nearly the same energy, can halve or double a heavy mass.", "Values are capped at 50 mₑ. A heavier mass is only rough, and the interpolation's noise can make it far too light.", "The remaining notes are on the crystal's structure and ground state.", "The magnetic orders were compared without spin–orbit coupling, which is strong on Ru, and can change which is lowest.", "r²SCAN can choose the wrong magnetic order, or give one to a crystal that really has none."], "caution": "Some of these results are doubtful; see the notes after them.", "values": {"electron_mass_mₑ": 3.2, "electron_masses_by_direction_mₑ": {"along b": 2.0, "along c": 2.4, "normal to the bc plane": "over 50"}, "electron_density_of_states_mass_mₑ": 5.9, "effective_density_of_conduction_states_at_300_K_per_cm3": 3.6e+20, "distance_to_the_next_conduction_band_of_its_spin_eV": 0.0, "hole_mass_mₑ": 5.0, "hole_masses_by_direction_mₑ": {"at 7° from c": 3.0, "at 7° from the normal to the bc plane": 6.0, "along b": 10}, "hole_density_of_states_mass_mₑ": 8.1, "effective_density_of_valence_states_at_300_K_per_cm3": 5.8e+20, "distance_to_the_next_valence_band_of_its_spin_eV": 0.0}, "structure": {"cell": {"a": 5.576, "b": 4.647, "c": 5.612, "beta": 111.58}, "sites": [["Ru", "2a", 0, 0, 0], ["Sb", "2d", 0.5, 0, 0.5], ["O", "4e", 0.156, 0.1913, 0.3517], ["O", "4e", 0.3519, 0.6979, 0.6616]], "relaxed_in": "r²SCAN", "starting_structure": "a calculated one from the Alexandria database"}, "ground_state": {"method": "r²SCAN", "program": "dft", "energy_above_hull_meV_per_atom": 0, "magnetic_order": "antiferromagnetic"}, "notes_on_the_results": {"notes": ["Electrons: 1.97 mₑ along b, 2.40 along c and 89 normal to the bc plane, with a harmonic mean of 3.21. Their density-of-states mass, with all bands and valleys, is 5.86 mₑ. At the edge's own wavevector, the next band of its spin lies 0.02 eV higher. Among the states within 0.1 eV of the edge, that vertical distance falls to zero.", "The gap of these bands, 0.71 eV, is well under HSE06's, 2.04, so their edges may be other states than the real ones, or have other shapes.", "The magnetic cell is twice as large as the crystal's primitive cell. That folds the bands, so the next band can be the same one, brought from another wavevector.", "The remaining notes are on the crystal's structure and ground state.", "Without a U, the gap in r²SCAN of a compound with moments on an open d shell can be several times too narrow."], "on_the_method": {"known_error": "We have no test on magnets or on bands as narrow as its electrons' and holes', whose masses depend strongly on the functional, and whose real carriers often hop as small polarons."}}, "run_times": {"this_property": ["r²SCAN single point with band energies, 7 runs (24 atoms, 144 k-points, spin-polarised): from 15 s (bands at 2 k-points) to 63 s (bands at 320 k-points) on 16 vCPUs (AMD EPYC), summing to 4.4 min.", "BoltzTraP2, band interpolation and Boltzmann transport (24 atoms, 14 bands, 641 irreducible k-points): 39 s on 4 vCPUs (AMD EPYC).", "Together these used 73 vCPU-minutes."]}}